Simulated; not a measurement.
{"formula": "CaAgF6", "space_group": "P-1", "property": "electric field gradients and quadrupole couplings", "method": {"name": "r²SCAN", "program": "dft", "known_error": "In our tests on 74 crystals, none a known magnet or with a U, 83 quadrupole couplings lay typically 10% from the measured ones, but small ones can be far off, and in four salts with nearly degenerate d orbitals Fe's Mössbauer splittings were mostly 1.6 to 3 times too large."}, "notes": ["The gradients are for atoms at rest. Vzz is the tensor's principal value of largest size. A coupling is the size of eQVzz/h, for the isotope's tabulated quadrupole moment Q (Stone, IAEA, INDC(NDS)-0833, 2021). A site's number counts its element's sites in the structure's order.", "The gradients are those of the magnetic state, whose order, uneven filling of the orbitals or slight distortion can give a site a gradient or an asymmetry that the structure's symmetry forbids. Where it makes a site's atoms differ, the largest is given. An NQR line leaves out the hyperfine field of that order, which would split it.", "The remaining notes are on the crystal's structure and ground state.", "r²SCAN can choose the wrong magnetic order, or give one to a crystal that really has none."], "caution": "The crystal's structure or ground state is in some doubt; see the notes after the results.", "structure": {"cell": {"a": 4.275, "b": 5.257, "c": 5.612, "alpha": 73.69, "beta": 66.84, "gamma": 78.31}, "sites": [["Ag", "1a", 0, 0, 0], ["Ca", "1h", 0.5, 0.5, 0.5], ["F", "2i", 0.0388, 0.7074, 0.3412], ["F", "2i", 0.3391, 0.8194, 0.7379], ["F", "2i", 0.3134, 0.2411, 0.9462]], "relaxed_in": "r²SCAN", "starting_structure": "a calculated one from the Alexandria database"}, "values": {"sites": {"Ag": {"Vzz_1e21_V_per_m2": -14.5, "asymmetry": 0.24}, "Ca": {"Vzz_1e21_V_per_m2": -0.9, "asymmetry": 0.67, "Vzz_axis": "at 42° to its shortest bond (to F)", "isotope": "43Ca", "quadrupole_coupling_size_MHz": 0.886, "highest_NQR_line_MHz": 0.181}, "F1": {"Vzz_1e21_V_per_m2": 15.8, "asymmetry": 0.26}, "F2": {"Vzz_1e21_V_per_m2": 23.7, "asymmetry": 0.05}, "F3": {"Vzz_1e21_V_per_m2": 25.0, "asymmetry": 0.1}}}, "ground_state": {"method": "r²SCAN", "program": "dft", "energy_above_hull_meV_per_atom": 37, "magnetic_order": "antiferromagnetic"}, "notes_on_the_results": {"notes": ["The remaining notes are on the crystal's structure and ground state.", "Without a U, the gap in r²SCAN of a compound with moments on an open d shell can be several times too narrow."]}, "run_times": {"this_property": ["r²SCAN single point with electric field gradients (16 atoms, 180 k-points, spin-polarised): 35 s on 16 vCPUs (AMD EPYC)."]}}